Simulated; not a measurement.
{"material": "amorphous Sb₃₀Ge₇Se₅₆S₇", "nominal_atomic_percent": {"Ge": 7.0, "S": 7.0, "Sb": 30.0, "Se": 56.0}, "how_its_cells_were_made": "A learned potential (a NEP) cooled 6 melts of about 100 atoms (starting temperature 1200 K) at 0.7 K/ps, under 0.3 GPa, and another, PET-MAD, annealed them. VASP, in r²SCAN+rVV10 without spin, then relaxed each glass's atoms and volume at 0 K. The melts were cooled under a load, which was chosen to bring six trial glasses near their measured densities. So fast a quench leaves more disorder than a real glass has, and the composition may really crystallise or unmix.", "cell": "Number 4 of 6. One cell's values scatter about the glass's.", "atoms_in_the_cell": {"Ge": 7, "S": 7, "Sb": 30, "Se": 56}, "structure": {"method": "A learned potential's quench, last relaxed in r²SCAN+rVV10 by our DFT code.", "cubic_cell_side_angstrom": 14.331, "positions_angstrom": {"Ge": [[8.55, 4.81, 0.2], [2.98, 4.51, 11.9], [12.16, 9.65, 14.08], [5.74, 3.42, 7.15], [6.23, 0.36, 5.28], [10.81, 0.0, 2.15], [12.32, 5.18, 9.01]], "S": [[4.87, 3.69, 12.77], [10.1, 2.16, 2.43], [7.12, 4.53, 1.93], [6.46, 0.35, 10.82], [11.41, 3.17, 8.61], [2.28, 6.02, 6.7], [2.62, 12.46, 1.37]], "Sb": [[8.0, 13.82, 12.55], [8.57, 5.96, 8.56], [11.42, 2.75, 0.05], [11.05, 10.86, 11.06], [0.45, 0.88, 0.06], [1.88, 4.15, 2.47], [9.15, 12.02, 5.08], [3.81, 10.63, 3.2], [1.89, 10.71, 14.01], [7.05, 0.73, 1.86], [5.51, 6.08, 0.82], [3.81, 1.43, 12.63], [10.36, 3.18, 10.88], [11.31, 4.01, 3.76], [12.91, 0.32, 8.05], [7.83, 6.41, 4.49], [8.04, 9.4, 2.03], [11.8, 11.41, 7.42], [13.01, 11.18, 3.43], [7.11, 9.21, 7.57], [5.01, 11.66, 11.75], [0.96, 12.17, 9.99], [0.19, 3.64, 5.89], [3.07, 0.63, 7.18], [14.19, 6.89, 12.52], [3.81, 7.92, 11.7], [0.59, 7.23, 8.05], [2.38, 10.43, 6.67], [7.95, 14.32, 8.9], [2.18, 7.27, 4.52]], "Se": [[13.62, 2.7, 1.59], [5.41, 13.56, 7.14], [1.95, 5.8, 13.67], [4.38, 9.8, 9.97], [0.63, 13.31, 1.97], [7.59, 11.27, 12.03], [3.02, 13.63, 9.42], [12.29, 2.34, 5.41], [8.79, 13.08, 2.0], [0.43, 8.99, 5.66], [1.35, 8.83, 11.5], [9.01, 7.86, 6.42], [11.48, 9.95, 5.27], [8.7, 11.29, 7.68], [4.2, 8.93, 5.43], [10.43, 8.88, 12.67], [8.57, 0.39, 5.44], [12.71, 3.0, 12.18], [10.81, 5.31, 0.63], [7.45, 6.53, 13.37], [5.29, 13.84, 3.29], [2.01, 8.93, 2.38], [4.02, 2.68, 8.56], [4.45, 10.19, 13.86], [2.43, 12.18, 4.81], [7.49, 3.76, 10.09], [0.57, 1.96, 8.0], [5.86, 13.99, 14.16], [3.93, 5.49, 3.65], [7.18, 10.51, 4.32], [10.1, 0.37, 10.31], [9.59, 7.54, 2.85], [11.17, 10.79, 1.61], [12.2, 13.65, 3.96], [3.54, 5.89, 10.04], [14.18, 12.51, 6.95], [9.28, 4.4, 5.29], [13.45, 13.93, 10.48], [7.76, 8.08, 9.85], [6.08, 5.73, 7.16], [7.91, 2.62, 8.06], [1.75, 2.59, 11.39], [12.34, 9.57, 9.15], [0.14, 5.85, 3.54], [1.98, 12.77, 12.38], [10.8, 6.06, 10.58], [2.87, 1.59, 0.73], [0.22, 5.17, 9.78], [1.64, 2.24, 4.23], [8.75, 2.67, 13.48], [13.62, 8.03, 0.57], [5.47, 2.6, 4.96], [5.79, 8.15, 2.38], [12.62, 6.42, 7.01], [11.65, 0.02, 14.29], [13.04, 11.36, 12.67]]}}, "density": {"method": "The volume that VASP's r²SCAN+rVV10 gave after the learned potential's quench.", "known_error": "It was about 4% under the measured density in 32 chalcogenide glasses and films.", "g_per_cm3": 4.97}, "thermal_conductivity": {"method": "Calculated by the harmonic theory of Allen and Feldman, in r²SCAN+rVV10 without spin, by our plane-wave PAW DFT code. That relaxed the cell's atoms again at its volume, to 0.003 eV/Å, and found its force constants by perturbation theory, at 300 eV and Γ. They were interpolated to 4×4×4 wavevectors. The long-ranged forces of the Born charges are left out in this cell, where the filled and empty levels at that k-point, which may be a defect's, lie within 0.5 eV, and the levels there are smeared by 0.05 eV. A mode's diffusivity sums its couplings to the others by the heat flux, and we gave that sum's delta function a Gaussian's standard deviation of 0.37 meV, which is four spacings of the lower half of the modes. The modes have Bose–Einstein statistics, and the structure is frozen at every temperature. Anharmonicity, the long free paths of sound waves, any electrons' heat and a film's interfaces are left out.", "known_error": "It usually reads low, and it failed its check on changes. For about 35 chalcogenide glasses and films at room temperature, it gave a median of about 0.75 of the measured value, and 0.6 to 1.15 for eight in ten. Most bulk selenides read about 0.7, as did Ge₂Sb₂Te₅, the best-measured film, while one laboratory's films and two Te-rich glasses mostly read high. It followed the changes among bulk Ge–Ga–Se glasses, but among like tellurides it did worse than assuming none. Other temperatures are unchecked, and many such glasses soften or crystallise below 600 K.", "at_300_k_w_per_m_k": 0.163, "along_x_y_and_z_at_300_k_w_per_m_k": [0.157, 0.167, 0.163], "by_temperature_w_per_m_k": {"100 K": 0.146, "150 K": 0.156, "200 K": 0.159, "250 K": 0.161, "300 K": 0.163, "400 K": 0.164, "500 K": 0.164, "600 K": 0.165}}, "run_times": ["r²SCAN+rVV10 relaxation, perturbation theory and Allen–Feldman sums in our DFT code (100 atoms): 811 s on 16 vCPUs (AMD EPYC)."]}